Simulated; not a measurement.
{"formula": "BaPt2Al5", "space_group": "Immm", "property": "phonon-limited electrical resistivity", "method": {"name": "Harmonic phonons and their coupling to the electrons by linear response in PBEsol, with spin–orbit coupling, and then the Boltzmann equation, whose result our own script scales to the converged plasma energy", "program": "dft", "known_error": "In our tests on 16 heavy metals it gave 0.6 to 1.3 times the measured resistivities, and typically 0.85 times."}, "notes": ["The mesh of phonons stands for a supercell 11 Å wide. The electrons' smearing of 0.4 eV, with which the phonons were calculated, can hide a weak charge-density wave. For the sums over the Fermi surface, the phonons and their coupling were interpolated onto a much denser mesh.", "The resistivity that is given without an axis is the inverse of the conductivity's mean over directions, the mean free path is a mean too, and the plasma energy a root mean square.", "In our tests on 19 superconductors, which were without spin–orbit coupling, λ in PBEsol missed the value inferred from experiment by a factor of 1.4 on average.", "It's in PBEsol since we don't run r²SCAN's linear response with spin–orbit coupling."], "caution": "Some of these results are doubtful; see the notes after them.", "structure": {"cell": {"a": 4.209, "b": 7.301, "c": 10.401}, "sites": [["Ba", "2a", 0, 0, 0], ["Pt", "4j", 0.5, 0, 0.2713], ["Al", "2d", 0.5, 0, 0.5], ["Al", "8l", 0, 0.1888, 0.3355]], "relaxed_in": "r²SCAN", "starting_structure": "a calculated one from the Open Quantum Materials Database"}, "values": {"resistivity_300K_microohm_cm": 21, "resistivity_by_axis_300K_microohm_cm": {"a": 14, "b": 30, "c": 24}, "resistivity_rise_300K_percent_per_K": 0.37, "resistivity_77K_microohm_cm": 3.4, "resistivity_of_8nm_wire_along_best_of_three_axes_300K_microohm_cm": 29, "current_weighted_mean_free_path_300K_nm": 10, "drude_lifetime_300K_fs": 12, "electronic_thermal_conductivity_by_wiedemann_franz_300K_W_per_m_K": 35, "plasma_energy_eV": 4.5, "plasma_energy_by_axis_eV": {"a": 5.4, "b": 3.6, "c": 4.3}, "root_mean_square_fermi_speed_1e6_m_per_s": 0.67, "states_of_both_spins_at_fermi_level_per_eV_per_atom": 0.33, "electron_phonon_coupling_lambda": 0.4, "transport_electron_phonon_coupling": 0.39, "phonon_energy_below_which_half_of_the_transport_coupling_lies_meV": 15, "phonon_energy_below_which_half_of_the_resistivity_at_77K_lies_meV": 12}, "ground_state": {"method": "r²SCAN", "program": "dft", "energy_above_hull_meV_per_atom": 0, "magnetic_order": "none"}, "notes_on_the_results": {"notes": ["The values aren't for the structure given, but for the one to which it relaxes again in PBEsol without spin–orbit coupling, where its volume is 2.0% smaller.", "The density of states is averaged over much less than 0.1 eV, and a mean over that range differs from it.", "In μΩ cm, the resistivity is 1207 times the transport coupling, λ_tr, over the square of the plasma energy in eV, times 0.95 for how fully 300 K excites the phonons, and times 0.94 for the rest: the current favours the states that scatter least, and the bands change within kT of the Fermi level. The rise with temperature and the value at 77 K are by Ziman's formula, which at 77 K lay 10 to 80% above the full Boltzmann equation in our tests.", "The wire is a square one along a, the best of three directions at right angles, whose walls scatter every electron diffusely. Wires in other directions may differ: in our two tests on cubic metals, they gave up to 7% more in NiAl, and about twice as much in ReO₃.", "The mean free path isn't scaled to the converged plasma energy, and its convergence with the mesh for the Fermi surface wasn't checked. With an eighth of the points on the mesh for the Fermi surface, the resistivity comes out within 1%, and the wire's differs by under 1%. The full mesh's density of states is within 3% of the converged one. The phonons' own mesh wasn't refined. At q = (0, 0.5, 0.5) and q = (0.5, 0.5, 0) in the reciprocal axes of the cell that is given, where a distortion would double the primitive cell, the phonons are merely interpolated, so an instability there could be missed."]}, "run_times": {"this_property": ["PBEsol single point, 2 runs (8 atoms): 6 s (72 k-points) and 12 s (576 k-points) on 4 vCPUs (Intel Xeon).", "PBEsol relaxation (8 atoms, 288 k-points, 6 steps): 18 s on 4 vCPUs (Intel Xeon).", "PBEsol+SOC DFPT electron–phonon coupling with its ground state, Boltzmann resistivity and Eliashberg equations (8 atoms, 432 k-points, 16-point q-mesh, 8,192-point fine k- and q-mesh): 5.1 h on 60 vCPUs (Intel Xeon).", "Together these used 306 vCPU-hours."]}}